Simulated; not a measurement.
{"formula": "Li4TaNb3O12", "space_group": "R3", "property": "point defect", "of": {"defect": "Li on Ta's site"}, "method": {"name": "HSE06 supercell at one k-point, with the atoms relaxed from where r²SCAN left them after a search in PBEsol, and corrected for its size, with r²SCAN's changes of energy in a larger supercell of 220 atoms", "program": "VASP 6.6.1, with our DFT code for the band gap and the permittivities, and pydefect 0.10.1 for the correction", "known_error": "This sort of defect wasn't checked systematically, but donors' levels deeper than 0.1 eV were 0.3 eV from measured ones on average, and anion vacancies' 0.5 eV; those tests had no larger supercell and no relaxation in the hybrid."}, "notes": ["Charges from +2 to −4 were calculated, in a supercell of 80 atoms whose images lie 10.3 Å apart. There, at one mean-value k-point, away from Γ, VASP relaxed 46 defect structures with PBEsol, and then, with r²SCAN, the best at each charge that the defect held. A relaxation stops, often at its first step in the second functional, once it is predicted to gain under 4 meV more in the first or 8 meV in the second, and that gain is counted. One that runs out of steps may have up to 50 meV left. The size correction (after Kumagai and Oba) uses a static permittivity of 26 to 41 by axis.", "This Li has no valence electron left to give once the defect's charge is −4, so at 0 the further holes are on the host's atoms, some of which may have formed a new bond. Only the nearest neighbours are listed, so longer bonds may be left out.", "In such a compound of Nb and Ta, HSE06's gap may be too wide as well as too narrow, and the levels' depths err with it.", "The remaining notes are on the crystal's structure and ground state.", "In a wide-gap oxide of Ti, V, Nb, Ta, Mo or W, the gap in r²SCAN is typically 0 to 15% below the measured edge of absorption, by our tests."], "values": {"host_band_gap_eV": 5.11, "stable_charges": [1, 0, -4], "further_charges_may_be_stable": true, "transition_levels": [{"charges": "+1/0", "above_valence_band_eV": 1.79, "below_conduction_band_eV": 3.33}, {"charges": "0/-4", "above_valence_band_eV": 2.16, "below_conduction_band_eV": 2.95}]}, "structure": {"cell": {"a": 5.137, "c": 27.725}, "sites": [["Li", "3a", 0, 0, 0], ["Li", "3a", 0, 0, 0.248], ["Li", "3a", 0, 0, 0.4984], ["Li", "3a", 0, 0, 0.7486], ["Ta", "3a", 0, 0, 0.3573], ["Nb", "3a", 0, 0, 0.1076], ["Nb", "3a", 0, 0, 0.6077], ["Nb", "3a", 0, 0, 0.8577], ["O", "9b", 0.0099, 0.3783, 0.4732], ["O", "9b", 0.0105, 0.6318, 0.723], ["O", "9b", 0.0101, 0.6316, 0.2232], ["O", "9b", 0.0108, 0.3799, 0.9732]], "relaxed_in": "r²SCAN", "starting_structure": "an ordered model of a disordered alloy, made by putting other elements into a structure from the Materials Project or the Crystallography Open Database and relaxing it with the learned potential PET-OMat"}, "ground_state": {"method": "r²SCAN", "program": "our DFT code", "energy_above_hull_meV_per_atom": 1, "magnetic_order": "none"}, "notes_on_the_results": {"notes": ["VASP then relaxed the perfect cell and eight of the defect's structures in HSE06, on the same lattice. The perfect cell's atoms moved by up to 0.02 Å, which gained 0.14 eV, and the defect's structures were given the same moves beforehand. The valence-band top is the perfect cell's highest level, moved by r²SCAN's step from its k-point to the true top. The gap of 5.11 eV is HSE06's by our DFT code on r²SCAN's structure, plus the 0.08 eV by which relaxing widened it at the cell's k-point. These values leave out spin–orbit coupling, which narrows the ground state's gap by 0.05 eV.", "With r²SCAN, VASP also relaxed the states that are stable or nearly so in a larger supercell, of 220 atoms whose images lie 13.6 Å apart, and corrected them likewise. That changed their energies by +0.27 eV at +2, +0.04 eV at +1, −0.03 eV at 0, −0.05 eV at −1, +0.04 eV at −2, −0.11 eV at −3 and +0.21 eV at −4. HSE06 wasn't run in that cell, and its energies at those charges are given the same changes.", "As the Fermi level rises through the gap, the defect's charge goes from +1 to 0, then −4. (+1/0) lies 1.79 eV above the valence-band top and 3.33 eV below the conduction-band bottom. (0/−4) lies 2.16 eV above the valence-band top and 2.95 eV below the conduction-band bottom. It takes more than one electron at once (negative U), and there the charge −1 lies 0.05 eV higher, −2 lies 0.63 eV higher and −3 lies 0.40 eV higher.", "Counting from the valence-band top, the study from r²SCAN's energies, in HSE06's gap of 5.03 eV on r²SCAN's structure, has (+1/0) at 1.80 eV; (0/−4) at 2.05 eV.", "At a charge of −4, it has 6 O at 2.08 to 2.11 Å and 1 Li at 2.43 Å, where Ta had 6 O at 1.88 to 2.11 Å, and one Li atom has moved 1.7 Å towards the defect's site. At a charge of 0, it has 6 O at 1.88 to 2.10 Å, where Ta had 6 O at 1.88 to 2.11 Å, and lies 0.5 Å off the site, and one O atom has moved 1.8 Å off its site. At a charge of +1, with one unpaired electron and 94% of the atoms' spin on three O, it has 5 O at 1.82 to 2.14 Å, where Ta had 6 O at 1.88 to 2.11 Å (of which 1 O is now 2.24 Å away), and lies 0.7 Å off the site, and one O atom has moved 1.8 Å off its site.", "At a charge of +2 it can rearrange, but the best such structure that was found misses being stable by 0.49 eV where it comes nearest: it has 3 O at 1.73 to 1.80 Å, where Ta had 6 O at 1.88 to 2.11 Å (of which 3 O are now 2.20 to 2.89 Å away), and lies 1.2 Å off the site, and 2 O atoms have moved 1.2 to 1.5 Å off their sites.", "The defect's own relaxation in HSE06 gained 0.33 eV at +2, 0.03 eV at +1, 0.05 eV at 0, 0.01 eV at −1, 0.03 eV at −2, 0.03 eV at −3 and 0.02 eV at −4.", "The following capture's numbers are only for information, and aren't settled, since one of its two states isn't counted as stable. At a charge of 0 the defect can capture an electron from the conduction-band bottom, which frees 2.90 eV. Its luminescence isn't settled, since with the atoms held the charge of −1 didn't stay on the defect, so these numbers are only for information. The atoms then move, by 7.6 amu^½ Å in mass-weighted distance, and give 2.82 eV to phonons, so the emission peaks at 0.08 eV. Of that relaxation, 0.21 eV is the correction for the cell's size, mostly for the ions' polarisation beyond it. The motion and its forces are only those within the cell. By the forces that set off that motion, the phonons' mean energy is 16 meV, and so the Huang–Rhys factor is 179. That makes the band 0.50 eV wide at half its height in the cold, and 0.91 eV at 300 K. The two states' parabolas cross 0.00 eV up, which is the classical barrier to capture without light. Any error in HSE06's gap passes into these energies. This capture is at the level (0/−1), 2.21 eV above the valence-band top and 2.90 eV below the conduction-band bottom. That isn't among the levels above, since the state at a charge of −1 misses being stable by 0.05 eV where it comes nearest. In that state, with one unpaired electron and 95% of the atoms' spin on two O, it has 5 O at 1.91 to 2.02 Å, where Ta had 6 O at 1.88 to 2.11 Å (of which 1 O is now 2.44 Å away), and lies 0.5 Å off the site, and one O atom has moved 0.9 Å off its site."]}, "run_times": {"this_property": ["Our DFT code, r²SCAN single point (20 atoms, 49 k-points): 5 s on 4 vCPUs (AMD EPYC 9R45).", "Our DFT code, HSE06 single point with band energies (20 atoms, 32 k-points, bands at 6 k-points): 65 s on 16 vCPUs (AMD EPYC).", "Our DFT code, r²SCAN single point with band energies (20 atoms, 108 k-points, bands at 4 k-points): 17 s on 4 vCPUs (AMD EPYC).", "Our DFT code, r²SCAN DFPT Γ-point phonons, permittivity and Born charges with their ground state (20 atoms, 49 k-points, further k-points of its own for the field's response): 37 s on 16 vCPUs (AMD EPYC).", "pydefect, finite-size charge corrections, 62 runs: 2 to 4 s each on 4 vCPUs, summing to 2.6 min.", "Its runs, timed or not, include those on the perfect crystal, and the semilocal search for the defect's structures."]}}